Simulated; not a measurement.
{"formula": "HgCd3Se4", "space_group": "Pmn2_1", "property": "point defect", "of": {"defect": "Hg on Cd's site", "site": ["Cd", "2a", 0, 0.8335, 0.5008]}, "method": {"name": "r²SCAN+rVV10 supercell at one k-point, searched from several starting structures in PBEsol, corrected for its size, and set against HSE06's band edges", "program": "VASP 6.6.1, with our DFT code for the band edges and the permittivity, and pydefect 0.10.1 for the correction"}, "notes": ["Charges from +2 to −2 were calculated, in a supercell of 48 atoms whose images lie 10.3 Å apart. There, at one mean-value k-point, away from Γ, VASP relaxed 18 defect structures with PBEsol, and then, with r²SCAN+rVV10, the best at each charge that the defect held. A relaxation stops, often at its first step in the second functional, once it is predicted to gain under 4 meV more in the first or 8 meV in the second, and that gain is counted. One that runs out of steps may have up to 50 meV left. The size correction (after Kumagai and Oba) uses a static permittivity of 11.6 to 12.4 by axis. Of two sites it is on the one that is lowest at a charge of 0, by 0.00 eV in PBEsol. Its other charges were started only there, and on another site its levels may differ.", "An electron that might trap itself beside it wasn't sought. Only the nearest neighbours are listed, so longer bonds may be left out.", "The remaining notes are on the crystal's structure and ground state.", "Without spin–orbit coupling, a narrow gap in r²SCAN+rVV10 of a compound of Sb, Te, Hg or Tl can be too wide as well as too narrow.", "With spin–orbit coupling a gap in r²SCAN+rVV10 is usually too narrow, so it needn't be nearer the real one than the gap without."], "caution": "Some of these results are doubtful; see the notes after them.", "structure": {"cell": {"a": 8.643, "b": 7.488, "c": 7.061}, "sites": [["Hg", "2a", 0, 0.1661, 0], ["Cd", "2a", 0, 0.8335, 0.5008], ["Cd", "4b", 0.25, 0.6665, 0.0006], ["Se", "2a", 0, 0.1665, 0.6222], ["Se", "2a", 0, 0.8311, 0.1261], ["Se", "4b", 0.2485, 0.6658, 0.626]], "relaxed_in": "r²SCAN+rVV10", "starting_structure": "a calculated one from the Alexandria database"}, "values": {"host_band_gap_eV": 1.14, "stable_charges": [0], "transition_levels": [], "formation_energy_with_fermi_level_at_valence_band_top_eV": {"+2": 0.89, "0": 0.07}, "formation_energy_with_fermi_level_in_mid_gap_eV": 0.07, "growth_for_these_energies": {"favours_the_defect": "most", "chemical_potentials_from_elements_at_0_K_eV": {"Hg": 0.0, "Cd": -0.95}, "in_equilibrium_with": ["the phases into which the crystal would decompose, in its place", "solid CdSe from the Materials Project", "solid HgSe from the Materials Project"]}}, "ground_state": {"method": "r²SCAN+rVV10", "program": "our DFT code", "energy_above_hull_meV_per_atom": 11, "magnetic_order": "none"}, "notes_on_the_results": {"notes": ["Aligned by the mean electrostatic potential, HSE06's valence-band top lies 0.26 eV below r²SCAN+rVV10's, and its conduction-band bottom 0.26 eV above r²SCAN+rVV10's, whose gap is 0.62 eV with the supercell's settings. These values leave out spin–orbit coupling, which narrows the ground state's gap by 0.11 eV. Unless it is said below, a deep level stays put while those edges move, so its depth changes by that edge's shift.", "The defect is neutral at every Fermi level, with no level in the gap. No positive state was found to be stable in the gap (though the crossing (+2/0) lies only 0.41 eV inside the valence band).", "At a charge of 0, it has 4 Se at 2.66 Å, where Cd had 4 Se at 2.64 Å.", "These energies put the crystal 11 meV per atom above its competing phases of other formulas, which is within the functional's error, so it is taken as level with them, which narrows the chemical potentials' range or fixes them.", "Another form of this crystal is 1 meV per atom lower, so this one may be unstable to a distortion that this supercell can't hold.", "The remaining notes are on the crystal's structure and ground state.", "The ground state's band edges weren't searched for again with spin–orbit coupling, so its gap with that may be too wide."], "on_the_method": {"known_error": "This sort of defect wasn't checked systematically, but donors' levels deeper than 0.1 eV were 0.4 eV from measured ones on average, and anion vacancies' 0.6 eV; formation energies were 0.5 eV off for Schottky and Frenkel pairs, nearly all in halides, and a like calculation of neutral oxygen vacancies was 0.8 eV off."}}, "run_times": {"this_property": ["Our DFT code, r²SCAN single point, 2 runs (16 atoms): 14 s (24 k-points) and 29 s (96 k-points) on 4 vCPUs (AMD EPYC).", "Our DFT code, r²SCAN single point with band energies (16 atoms, 54 k-points, bands at 90 k-points): 44 s on 16 vCPUs (AMD EPYC).", "Our DFT code, r²SCAN single point with band energies (16 atoms, 54 k-points, bands at 4 k-points): 20 s on 4 vCPUs (AMD EPYC).", "Our DFT code, HSE06 single point (16 atoms, 36 k-points): 2.6 min on 32 vCPUs (AMD EPYC).", "Our DFT code, r²SCAN single point with band energies (16 atoms, 54 k-points, bands at 4 k-points): 40 s on 4 vCPUs (AMD EPYC).", "Our DFT code, r²SCAN DFPT Γ-point phonons, permittivity and Born charges with their ground state (16 atoms, 96 k-points, further k-points of its own for the field's response): 5.3 min on 16 vCPUs (AMD EPYC).", "pydefect, finite-size charge corrections, 14 runs: 2 to 3 s each on 4 vCPUs (AMD EPYC), summing to 29 s.", "Its runs, timed or not, include those on the perfect crystal, and any on an element, but not those behind its hull of competing phases."]}}